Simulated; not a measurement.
{"formula": "LaPd2O4", "space_group": "I4_1/a", "property": "Bader charges", "method": {"name": "r²SCAN, with Bader's analysis of the density", "program": "our DFT code", "known_error": "In our tests on over 100 crystals, our DFT code's and VASP's mean charges of an element differed by 0.01 e in the median, and by about 0.3 e at most, in perchlorates, where our DFT code's match a calculation with all the electrons."}, "notes": ["A Bader charge is not an oxidation state: in a salt it's usually smaller, and in an alloy it also counts how the atoms share the space.", "Our own script averages the atoms' charges, and gives any maximum of the density on a bond between two like atoms of a non-metal or metalloid to those atoms.", "Electrons between the atoms, as in an electride, count as an atom's unless the density has a maximum there.", "The remaining notes are on the crystal's structure and ground state.", "Without a U, r²SCAN can turn an insulating oxide or halide with moments into a metal.", "r²SCAN can give a metal moments that are too large, or that the real one lacks, and can choose the wrong order."], "caution": "The crystal's structure or ground state is in some doubt; see the notes after the results.", "structure": {"origin_choice": 2, "cell": {"a": 5.942, "c": 10.296}, "sites": [["La", "4a", 0, 0.25, 0.125], ["Pd", "8d", 0, 0, 0.5], ["O", "16f", 0.1496, 0.0432, 0.3265]], "relaxed_in": "r²SCAN", "starting_structure": "a calculated one from the Materials Project"}, "values": {"mean_charges_e": {"La": 2.2, "Pd": 1.02, "O": -1.06}, "mean_basin_volumes_Å3": {"La": 17.3, "Pd": 14.0, "O": 11.4}}, "ground_state": {"method": "r²SCAN", "program": "our DFT code", "energy_above_hull_meV_per_atom": 0, "magnetic_order": "ferromagnetic", "kind_of_order_is_decided_in_this_method": false}, "notes_on_the_results": {"notes": ["The remaining notes are on the crystal's structure and ground state.", "The magnetic order is undecided, since the lowest states are too close to rank with confidence."]}, "run_times": {"this_property": ["Our DFT code, r²SCAN single point with Bader charges (14 atoms, 576 k-points, spin-polarised): 1.8 min on 16 vCPUs (AMD EPYC)."]}}